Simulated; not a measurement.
{"formula": "Ca3Fe4Si4", "space_group": "I-43m", "property": "altermagnetism and spin splitting", "method": {"name": "r²SCAN", "program": "dft", "known_error": "Its classing of a given order agreed with a second analysis for all 137 antiferromagnets in our tests, so it is as sure as the calculated order and structure."}, "notes": ["The remaining notes are on the crystal's structure and ground state.", "r²SCAN puts the magnetic metals Cr, Fe and Co too low in energy beside many of their compounds, so one that has been made can seem unstable, most of all where that element is among its competing phases.", "r²SCAN can give a metal moments that are too large, or that the real one lacks, and can choose the wrong order."], "structure": {"cell": {"a": 7.326}, "sites": [["Ca", "6b", 0, 0.5, 0.5], ["Fe", "8c", 0.122, 0.122, 0.122], ["Si", "8c", 0.3058, 0.3058, 0.3058]], "relaxed_in": "r²SCAN", "starting_structure": "a calculated one from the Alexandria database"}, "values": {"is_altermagnet": false, "largest_spin_moment_within_a_sphere_μB": 2.46, "best_other_order_less_best_altermagnet_meV_per_magnetic_atom": -46}, "ground_state": {"method": "r²SCAN", "program": "dft", "energy_above_hull_meV_per_atom": 84, "magnetic_order": "antiferromagnetic"}, "notes_on_the_results": {"notes": ["In the calculated order, spins are parallel out to 2.53 Å, and opposed in all of the Fe–Fe pairs at 4.52 Å and in none at 5.82 Å. The real crystal's pattern can be another.", "It isn't an altermagnet, since a translation takes one spin's atoms to the other's, which makes the two spins' bands the same at every k-point. Of the orders that were searched, the best altermagnet lies 46 meV per Fe higher. That compares the best order of each sort on the structure and k-points of the search's rougher runs, and so leaves out what each gains by relaxing."]}}